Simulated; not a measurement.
{"molecule": "TaF4(OSiMe3)", "what": "How tetrafluoro(trimethylsiloxo)tantalum ionises, takes up an electron and breaks into ions, in the gas", "formula": "C3H9F4OSiTa", "ligands": {"OSiMe3": "trimethylsiloxo"}, "about": "Each species is calculated as one molecule in vacuum, in its lowest form found. Molecules are chosen to fill series, and some have never been made.", "series": ["The ions of TaF4X, in the gas", "Ions by the loss of F from TaF4X, in the gas", "Ions by the loss of X from TaF4X, in the gas"], "method": {"program": "PySCF 2.15.1, with density fitting. Our own code converges most of its orbitals, by direct minimisation, moves the atoms, and does some of its sums in a faster order.", "structures": "Relaxed in ωB97X-D3(BJ) and def2-TZVP (def2-SVP on C and H past 12 atoms), with core potentials beyond Kr, and with diffuse s and p functions for an anion. Differences of its forces gave the harmonic vibrations. Hirshfeld's charges and spins rest on spherical, spin-restricted Hartree–Fock atoms in their ground configurations, with fractional fillings.", "search": "A neutral's shapes, conformers and spins were searched with the learned potential OrbMol-v2, and then with DFT. Each ion was relaxed in its likely spins, first in def2-SVP, from the neutral's structure, from forms that the potential proposed and, with up to 8 atoms, from stretched and bent ones. It's the lowest form that any start reached, even if its bonds changed. Other isomers weren't searched for, and may lie lower. For TaF4(OSiMe3)⁺, a low form with other bonds that the search had passed over was then tried in ωB97M-V. Whatever its spin, such a further form is given only if, with the shared terms, it's over 0.05 eV below the first in ωB97M-V, and below it in another functional too.", "energies": "Differences of single points on those structures, with all electrons and scalar relativity (X2C), in x2c-TZVPPall with diffuse s, p and d functions (on H, x2c-TZVPall with a diffuse s). Each electronic state is the lowest found in ωB97X-D3(BJ), and the other methods start from it. Open shells are unrestricted, and so is a singlet where that was found to lower it. The main method is ωB97M-V, whose VV10 term is added after convergence, and B2GP-PLYP is a double hybrid. Each species has the spin that is lowest in ωB97M-V, unless all three other functionals put another lower. PBE0, and r²SCAN more so, tend to spread a hole or an extra electron too widely, which makes such ions too stable. An anion counts only if it holds its electron, in ωB97M-V and at its own structure, since the energy of one that doesn't depends on the basis.", "shared_terms": "Every method's value includes the same spin–orbit shift, from two-component X2C with Boettger's screening, in a split-valence basis, with 30% exact and 70% non-collinear Slater exchange, whose spin part is scaled where a transition metal's spin would otherwise change. In tests that scaling itself lowered a state by up to 0.14 eV (2% of an ionisation energy), and which states had it isn't recorded. The shift can also miss much of a degenerate level's lowering, which matters most in small radicals of heavy metals. Adiabatic values and thresholds are for 0 K, with the same unscaled zero-point energies. Vertical ones have none. An affinity is positive where the anion lies below the neutral.", "neutrals_whose_search_was_refined_in_PBE0-D3(BJ)_in_dft": ["TaF4(OSiMe3)", "TaF4", "OSiMe3"]}, "checks_against_measurements": ["On 24 measured vertical ionisation energies of transition metals' compounds (d⁰ and d¹⁰ halides and oxides, metallocenes and two carbonyls), ωB97M-V is off by a mean of 0.22 eV (2.3%), which passes the limit of 5% that was set beforehand, as do its trends. It had no case like this one, so this counts as unchecked.", "On 23 measured adiabatic ionisation energies of transition metals' compounds (small oxides, carbonyls, Cp compounds and three monofluorides), ωB97M-V is off by a mean of 0.22 eV (2.9%), which passes the limit of 5% that was set beforehand, as do its trends. It had no case like this one, so this counts as unchecked.", "On 36 measured adiabatic electron affinities of transition metals' compounds (mostly oxides and carbonyls, with only two halides), ωB97M-V is off by a mean of 0.20 eV (9.8%), which passes the limit of 12% that was set beforehand, as do its trends. It had no case like this one, so this counts as unchecked.", "On 14 measured vertical detachment energies (two thirds of them of metal halides' closed-shell anions), ωB97M-V is off by a mean of 0.13 eV (2.7%), but that is too few to judge. It gave no value for 1 more. Its mean signed error is -2.0%, and its largest is 0.22 eV. Its differences between related molecules are 17% off, and 5 of the 5 that are clearly not zero have the right sign. The other methods' mean errors are PBE0-D3(BJ) 11.1% on 14, r²SCAN-D4 15.0% on 14, B2GP-PLYP-D3(BJ) 5.4% on 14, CCSD(T) 1.2% on 14.", "On 16 measured thresholds of dissociative ionisation (of halomethanes, three hydrides and three carbonyls), ωB97M-V is off by a mean of 0.25 eV (2.1%), which passes the limit of 3% that was set beforehand, as do its trends. It had no case like this one, so this counts as unchecked.", "Vertical affinities and the other thresholds have no check of their own."], "check_of_the_search": "120 of these molecules, of up to 25 atoms, were drawn at random and calculated again from other starts, with twice the search. Of 63 main-group ones, 59 kept their ionisation energies and adiabatic affinity within 0.05 eV (about 0.5% of an ionisation energy), and in 1 a value changed by over 0.2 eV or only one search found the ion. Of 57 with a transition metal, 54 kept their ionisation energies and adiabatic affinity within 0.05 eV (about 0.5% of an ionisation energy), and in none a value changed by over 0.2 eV or only one search found the ion.", "check_in_a_second_code": "Psi4 1.11 repeated ωB97M-V's single points for 56 small molecules drawn at random, from its own first guess and with no search for the electronic state. Of 99 adiabatic ionisation energies and affinities, 88 agree within 0.02 eV (about 0.2% of an ionisation energy, or 1% of an affinity), and 9 differ by over 0.1 eV. In 8 of those Psi4's total energies are the higher, as they would be if it stopped in a higher state. The median difference is 0.3 meV. ", "ionisation": {"vertical_ionisation_energy": {"eV": {"ωB97M-V": 11.1, "PBE0-D3(BJ)": 10.83, "r²SCAN-D4": 10.58, "B2GP-PLYP-D3(BJ)": 11.13}, "agreement": "They agree on its sign, and span 0.55 eV (5% of ωB97M-V's).", "of_which_eV": {"spin–orbit": -0.01}}, "adiabatic_ionisation_energy": {"the_ion_is": "rearranged", "eV": {"ωB97M-V": 9.62, "PBE0-D3(BJ)": 9.55, "r²SCAN-D4": 9.41, "B2GP-PLYP-D3(BJ)": 9.61}, "agreement": "They agree on its sign, and span 0.21 eV (2% of ωB97M-V's).", "of_which_eV": {"zero-point": -0.05, "spin–orbit": -0.01}}, "the_ion's_relaxation_from_the_neutral's_structure_in_ωB97M-V_eV": -1.43, "the_orbital_that_is_emptied_in_ωB97M-V": {"percent_on": {"C 2p": 61, "Si 3p": 12, "O 2p": 11, "H 1s": 8}, "rms_radius_Å": 1.9, "without_that_electron_it_is_a": "doublet"}, "notes": ["TaF4(OSiMe3)⁺ has 1 new F–Si contact at a bonding distance (1.79 Å).", "A spectrum is unlikely to show the adiabatic value, since that form is so unlike the neutral, and a barrier may lie between them.", "In ωB97M-V a doublet form of TaF4(OSiMe3)⁺ with the neutral's bonds lies 0.13 eV higher at 0 K, and gives an ionisation energy of 9.75 eV."]}, "attachment": {"adiabatic_electron_affinity": {"eV": {"ωB97M-V": 0.81, "PBE0-D3(BJ)": 0.68, "r²SCAN-D4": 0.65, "B2GP-PLYP-D3(BJ)": 0.68}, "agreement": "They agree on its sign, and span 0.16 eV (20% of ωB97M-V's).", "of_which_eV": {"zero-point": 0.05, "spin–orbit": -0.01}}, "anion's_vertical_detachment_energy": {"eV": {"ωB97M-V": 2.24, "PBE0-D3(BJ)": 2.15, "r²SCAN-D4": 2.04, "B2GP-PLYP-D3(BJ)": 2.08}, "agreement": "They agree on its sign, and span 0.20 eV (9% of ωB97M-V's).", "of_which_eV": {"spin–orbit": 0.03}}, "the_extra_electron's_orbital_in_the_relaxed_anion_in_ωB97M-V": {"percent_on": {"Ta 5d": 63, "Ta 6s": 14, "F 2p": 9, "O 2p": 4, "beyond the free atoms' filled and partly filled shells": 7}, "rms_radius_Å": 1.6, "without_that_electron_it_is_a": "singlet"}, "notes": ["At the neutral's structure, TaF4(OSiMe3)⁻ isn't bound in these calculations, so no vertical affinity is given.", "With its dipole of 4.2 D in ωB97M-V, the neutral may hold an electron very weakly at its own structure, farther out than these bases reach."]}, "breaking": {"a_threshold_is": "The least energy that an electron has to bring, for two parts at rest in their lowest forms. An ion can appear later than that, since no barrier or rate of breaking is calculated, and attachment happens only at the molecule's resonances, which aren't calculated either. A negative threshold means that the step gives out energy. To break a bond into neutrals or an ion pair, an electron usually has to excite the molecule first, which can take several eV more than the energy given. Only the breaks that are listed were calculated, and another, such as one within a ligand or the loss of H2 or HX, may need less.", "breaks": [{"parts": [{"species": "TaF3(OSiMe3)", "name": "trifluoro(trimethylsiloxo)tantalum", "spins": {"TaF3(OSiMe3)": "doublet", "TaF3(OSiMe3)⁺": "singlet", "TaF3(OSiMe3)⁻": "singlet"}, "in_ωB97M-V_eV": {"adiabatic ionisation energy": 6.32, "adiabatic electron affinity": 1.65}}, {"species": "F", "name": "fluorine atom", "spins": {"F": "doublet", "F⁺": "triplet", "F⁻": "singlet"}, "in_ωB97M-V_eV": {"adiabatic ionisation energy": 17.43, "adiabatic electron affinity": 3.34}}], "thresholds": [{"bond dissociation energy at 0 K": "TaF4(OSiMe3) → TaF3(OSiMe3) + F", "eV": {"ωB97M-V": 6.11, "PBE0-D3(BJ)": 6.0, "r²SCAN-D4": 6.2, "B2GP-PLYP-D3(BJ)": 6.17}, "agreement": "They agree on its sign, and span 0.20 eV (3% of ωB97M-V's).", "of_which_eV": {"zero-point": -0.08, "spin–orbit": 0.0}}, {"dissociative ionisation": "e⁻ + TaF4(OSiMe3) → TaF3(OSiMe3)⁺ + F + 2 e⁻", "eV": {"ωB97M-V": 12.42, "PBE0-D3(BJ)": 12.24, "r²SCAN-D4": 12.41, "B2GP-PLYP-D3(BJ)": 12.38}, "agreement": "They agree on its sign, and span 0.18 eV (1% of ωB97M-V's).", "of_which_eV": {"zero-point": -0.06, "spin–orbit": -0.03}, "dissociation_energy_of_TaF4(OSiMe3)⁺_into_these_in_ωB97M-V_eV": 2.81}, {"dissociative ionisation": "e⁻ + TaF4(OSiMe3) → TaF3(OSiMe3) + F⁺ + 2 e⁻", "eV": {"ωB97M-V": 23.54, "PBE0-D3(BJ)": 23.43, "r²SCAN-D4": 23.73, "B2GP-PLYP-D3(BJ)": 23.54}, "agreement": "They agree on its sign, and span 0.30 eV (1% of ωB97M-V's).", "of_which_eV": {"zero-point": -0.08, "spin–orbit": 0.0}, "dissociation_energy_of_TaF4(OSiMe3)⁺_into_these_in_ωB97M-V_eV": 13.92}, {"dissociative attachment": "e⁻ + TaF4(OSiMe3) → TaF3(OSiMe3)⁻ + F", "eV": {"ωB97M-V": 4.46, "PBE0-D3(BJ)": 4.62, "r²SCAN-D4": 4.86, "B2GP-PLYP-D3(BJ)": 4.58}, "agreement": "They agree on its sign, and span 0.40 eV (9% of ωB97M-V's).", "of_which_eV": {"zero-point": -0.11, "spin–orbit": 0.01}, "dissociation_energy_of_TaF4(OSiMe3)⁻_into_these_in_ωB97M-V_eV": 5.27}, {"dissociative attachment": "e⁻ + TaF4(OSiMe3) → TaF3(OSiMe3) + F⁻", "eV": {"ωB97M-V": 2.77, "PBE0-D3(BJ)": 2.78, "r²SCAN-D4": 2.92, "B2GP-PLYP-D3(BJ)": 2.82}, "agreement": "They agree on its sign, and span 0.15 eV (5% of ωB97M-V's).", "of_which_eV": {"zero-point": -0.08, "spin–orbit": 0.0}, "dissociation_energy_of_TaF4(OSiMe3)⁻_into_these_in_ωB97M-V_eV": 3.58}, {"ion pair": "e⁻ + TaF4(OSiMe3) → TaF3(OSiMe3)⁺ + F⁻ + e⁻", "eV": {"ωB97M-V": 9.09, "PBE0-D3(BJ)": 9.02, "r²SCAN-D4": 9.13, "B2GP-PLYP-D3(BJ)": 9.03}, "agreement": "They agree on its sign, and span 0.11 eV (1% of ωB97M-V's).", "of_which_eV": {"zero-point": -0.06, "spin–orbit": -0.03}}]}, {"parts": [{"species": "TaF4", "name": "tantalum tetrafluoride", "spins": {"TaF4": "doublet"}, "notes": ["Its ions weren't calculated here."]}, {"species": "OSiMe3", "name": "trimethylsiloxyl radical", "spins": {"OSiMe3": "doublet", "OSiMe3⁺": "singlet", "OSiMe3⁻": "singlet"}, "in_ωB97M-V_eV": {"adiabatic ionisation energy, to OSiMe3⁺ (rearranged)": 5.95, "adiabatic electron affinity": 2.89}, "notes": ["OSiMe3⁺ has 1 stretched or broken Si–C bond (2.78 Å) and 1 new C–O contact at a bonding distance (1.45 Å).", "In the search's def2-SVP, the lowest form with the neutral's bonds is a triplet 3.8 eV higher, which may not be a minimum."]}], "thresholds": [{"bond dissociation energy at 0 K": "TaF4(OSiMe3) → TaF4 + OSiMe3", "eV": {"ωB97M-V": 5.44, "PBE0-D3(BJ)": 5.34, "r²SCAN-D4": 5.37, "B2GP-PLYP-D3(BJ)": 5.68}, "agreement": "They agree on its sign, and span 0.34 eV (6% of ωB97M-V's).", "of_which_eV": {"zero-point": -0.1, "spin–orbit": 0.01}}, {"dissociative ionisation": "e⁻ + TaF4(OSiMe3) → TaF4 + OSiMe3⁺ (rearranged) + 2 e⁻", "eV": {"ωB97M-V": 11.39, "PBE0-D3(BJ)": 11.38, "r²SCAN-D4": 11.51, "B2GP-PLYP-D3(BJ)": 11.58}, "agreement": "They agree on its sign, and span 0.20 eV (2% of ωB97M-V's).", "of_which_eV": {"zero-point": 0.0, "spin–orbit": 0.01}, "dissociation_energy_of_TaF4(OSiMe3)⁺_into_these_in_ωB97M-V_eV": 1.77}, {"dissociative attachment": "e⁻ + TaF4(OSiMe3) → TaF4 + OSiMe3⁻", "eV": {"ωB97M-V": 2.54, "PBE0-D3(BJ)": 2.6, "r²SCAN-D4": 2.6, "B2GP-PLYP-D3(BJ)": 2.72}, "agreement": "They agree on its sign, and span 0.18 eV (7% of ωB97M-V's).", "of_which_eV": {"zero-point": -0.12, "spin–orbit": 0.01}, "dissociation_energy_of_TaF4(OSiMe3)⁻_into_these_in_ωB97M-V_eV": 3.35}]}], "notes": ["Some or all of the channels that give an ion of TaF4 are missing here, and they may need much less than those given."]}, "structures": [{"species": "TaF4(OSiMe3)", "spin": "singlet", "in_ωB97X-D3(BJ)": {"parts": [{"part": "Ta", "count": 1, "Hirshfeld_charge_e": 0.98}, {"part": "F", "count": 2, "distances_Å": {"Ta–F": 1.874}, "Hirshfeld_charge_e": -0.23}, {"part": "F", "count": 1, "distances_Å": {"Ta–F": 1.887}, "Hirshfeld_charge_e": -0.24}, {"part": "F", "count": 1, "distances_Å": {"Ta–F": 1.898}, "Hirshfeld_charge_e": -0.24}, {"part": "OSiMe3", "count": 1, "distances_Å": {"Ta–O": 1.833}, "Hirshfeld_charge_e": -0.04}], "angles_degrees": {"F–Ta–F": [87, 88, 133, 166], "F–Ta–O": [96, 98, 113]}, "zero_point_energy_eV": 3.407, "atoms_Å": "Ta 0.000 0.000 0.000; F -0.726 -0.018 1.727; F 1.551 -0.738 -0.746; F -0.845 -1.660 -0.300; F 1.098 1.432 0.589; C -1.363 3.713 -0.434; Si -1.086 2.555 -1.859; C -2.521 2.506 -3.034; C 0.532 2.871 -2.713; O -0.973 0.997 -1.192; H -1.456 4.751 -0.790; H -2.286 3.458 0.112; H -0.519 3.669 0.272; H -3.453 2.245 -2.508; H -2.356 1.763 -3.829; H -2.663 3.490 -3.511; H 0.538 3.871 -3.176; H 1.367 2.825 -1.995; H 0.716 2.129 -3.507"}}, {"species": "TaF4(OSiMe3)⁺", "spin": "doublet", "⟨S²⟩_in_ωB97M-V": 0.75, "starts_relaxed": {"by the learned potential": 27, "by DFT": 4}, "in_ωB97X-D3(BJ)": {"parts": [{"part": "Ta", "count": 1, "Hirshfeld_charge_e": 1.12, "Hirshfeld_spin": 0.01}, {"part": "F", "count": 3, "distances_Å": {"Ta–F": 1.832}, "Hirshfeld_charge_e": -0.15, "Hirshfeld_spin": 0.0}, {"part": "F", "count": 1, "distances_Å": {"Ta–F": 2.161}, "Hirshfeld_charge_e": -0.12, "Hirshfeld_spin": 0.0}, {"part": "OSiMe3", "count": 1, "distances_Å": {"Ta–O": 1.852}, "Hirshfeld_charge_e": 0.45, "Hirshfeld_spin": 0.99}], "angles_degrees": {"F–Ta–F": [84, 101, 119, 171], "F–Ta–O": [71, 100, 116]}, "zero_point_energy_eV": 3.358, "atoms_Å": "Ta 0.000 0.000 0.000; F -0.260 0.373 1.775; F 1.669 -0.509 -0.558; F -0.900 -1.582 -0.149; F 0.843 1.989 -0.064; C -1.171 3.866 -0.190; Si -0.345 2.612 -1.245; C -2.288 2.846 -2.890; C 0.781 2.991 -2.644; O -0.979 1.032 -1.186; H -1.718 4.621 -0.770; H -1.872 3.390 0.513; H -0.394 4.380 0.401; H -3.076 2.578 -2.180; H -1.947 2.080 -3.592; H -2.189 3.896 -3.181; H 0.372 3.759 -3.315; H 1.733 3.364 -2.232; H 0.994 2.088 -3.237"}}, {"species": "TaF4(OSiMe3)⁻", "spin": "doublet", "⟨S²⟩_in_ωB97M-V": 0.75, "starts_relaxed": {"by the learned potential": 27, "by DFT": 2}, "in_ωB97X-D3(BJ)": {"parts": [{"part": "Ta", "count": 1, "Hirshfeld_charge_e": 0.64, "Hirshfeld_spin": 0.83}, {"part": "F", "count": 2, "distances_Å": {"Ta–F": 1.942}, "Hirshfeld_charge_e": -0.32, "Hirshfeld_spin": 0.02}, {"part": "F", "count": 1, "distances_Å": {"Ta–F": 1.978}, "Hirshfeld_charge_e": -0.3, "Hirshfeld_spin": 0.04}, {"part": "F", "count": 1, "distances_Å": {"Ta–F": 1.93}, "Hirshfeld_charge_e": -0.31, "Hirshfeld_spin": 0.01}, {"part": "OSiMe3", "count": 1, "distances_Å": {"Ta–O": 1.961}, "Hirshfeld_charge_e": -0.42, "Hirshfeld_spin": 0.07}], "angles_degrees": {"F–Ta–F": [84, 85, 97, 155, 157], "F–Ta–O": [84, 89, 115, 119]}, "zero_point_energy_eV": 3.353, "atoms_Å": "Ta 0.000 0.000 0.000; F -0.423 -0.181 1.886; F 0.667 -0.549 -1.779; F -1.285 -1.418 -0.249; F 1.658 0.790 0.641; C -0.272 4.272 -2.062; Si 0.221 2.460 -2.195; C -0.478 1.780 -3.797; C 2.090 2.360 -2.235; O -0.425 1.683 -0.911; H 0.109 4.856 -2.918; H -1.369 4.376 -2.035; H 0.132 4.715 -1.137; H -1.578 1.868 -3.811; H -0.217 0.714 -3.881; H -0.077 2.318 -4.673; H 2.501 2.963 -3.064; H 2.515 2.723 -1.286; H 2.404 1.314 -2.362"}}], "run_times": ["ωB97X-D3(BJ) relaxations of a neutral species, with its vibrations, and its single points in four functionals and with spin–orbit coupling, and its ions at that structure, its Hartree–Fock orbitals and its dipole in small fields, in PySCF, 2 runs (18 to 19 atoms): 1,607 to 1,703 s each on 16 vCPUs (AMD EPYC, Intel Xeon).", "search over the ions' shapes, conformers and spins, with the learned potential OrbMol-v2, 3 runs (14 to 19 atoms): 112 to 119 s each on 4 vCPUs (AMD EPYC).", "ωB97X-D3(BJ) relaxations of a cation, with its vibrations, and its single points in four functionals and with spin–orbit coupling, in PySCF, 2 runs (18 to 19 atoms): 885 to 1,927 s each on 16 vCPUs (AMD EPYC, Intel Xeon).", "ωB97X-D3(BJ) relaxations of an anion, with its vibrations, and its single points in four functionals and with spin–orbit coupling, in PySCF, 2 runs (18 to 19 atoms): 1,506 to 2,947 s each on 16 vCPUs (AMD EPYC, Intel Xeon).", "ωB97X-D3(BJ) relaxations of a cation, with its vibrations, and its single points in four functionals and with spin–orbit coupling, in PySCF (19 atoms): 1,090 s on 8 vCPUs (AMD EPYC).", "search over shapes, conformers and spins, with the learned potential OrbMol-v2 (18 atoms): 41 s on 4 vCPUs (AMD EPYC).", "ωB97X-D3(BJ) relaxations of a neutral species, with its vibrations, and its single points in four functionals and with spin–orbit coupling, and its ions at that structure, its Hartree–Fock orbitals and its dipole in small fields, in PySCF, 2 runs (1 to 14 atoms): 14 to 1,105 s each on 4 vCPUs (AMD EPYC).", "ωB97X-D3(BJ) relaxations of a cation, with its vibrations, and its single points in four functionals and with spin–orbit coupling, in PySCF, 2 runs (1 to 14 atoms): 10 to 470 s each on 4 vCPUs (AMD EPYC).", "ωB97X-D3(BJ) relaxations of an anion, with its vibrations, and its single points in four functionals and with spin–orbit coupling, in PySCF, 2 runs (1 to 14 atoms): 13 to 505 s each on 4 vCPUs (AMD EPYC).", "ωB97X-D3(BJ) relaxations of a neutral species, with its vibrations, and its single points in four functionals and with spin–orbit coupling, in PySCF (5 atoms): 269 s on 4 vCPUs (AMD EPYC)."]}